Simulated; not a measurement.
{"formula": "CeNiGa", "space_group": "Pnma", "property": "Bader charges", "method": {"name": "r²SCAN, with Bader's analysis of the density", "program": "our DFT code", "known_error": "In our tests on over 100 crystals, our DFT code's and VASP's mean charges of an element differed by 0.01 e in the median, and by about 0.3 e at most, in perchlorates, where our DFT code's match a calculation with all the electrons."}, "notes": ["A Bader charge is not an oxidation state: in a salt it's usually smaller, and in an alloy it also counts how the atoms share the space.", "Our own script averages the atoms' charges, and gives any maximum of the density on a bond between two like atoms of a non-metal or metalloid to those atoms.", "Electrons between the atoms, as in an electride, count as an atom's unless the density has a maximum there.", "The remaining notes are on the crystal's structure and ground state.", "r²SCAN leaves the 4f electron of trivalent Ce at the Fermi level, which can make an insulator a metal. A partly filled 4f shell has several states in r²SCAN, and a calculation can end in one that is up to 0.1 eV per atom above the lowest.", "r²SCAN can give a metal moments that are too large, or that the real one lacks, and can choose the wrong order."], "caution": "The crystal's structure or ground state is in some doubt; see the notes after the results.", "structure": {"cell": {"a": 7.372, "b": 4.495, "c": 6.641}, "sites": [["Ce", "4c", 0.0317, 0.25, 0.1734], ["Ni", "4c", 0.3367, 0.25, 0.9186], ["Ga", "4c", 0.1747, 0.25, 0.6015]], "relaxed_in": "r²SCAN", "starting_structure": "a calculated one from the Materials Project"}, "values": {"mean_charges_e": {"Ce": 1.2, "Ni": -0.79, "Ga": -0.41}, "mean_basin_volumes_Å3": {"Ce": 20.6, "Ni": 16.6, "Ga": 17.8}}, "ground_state": {"method": "r²SCAN", "program": "our DFT code", "energy_above_hull_meV_per_atom": 26, "magnetic_order": "antiferromagnetic", "kind_of_order_is_decided_in_this_method": false}, "notes_on_the_results": {"notes": ["The remaining notes are on the crystal's structure and ground state.", "The crystal lies 26 meV per atom above another structure of this formula, one from the Materials Project in space group P-62m.", "The magnetic order is undecided, since the lowest states are too close to rank with confidence."]}, "run_times": {"this_property": ["Our DFT code, r²SCAN single point with Bader charges (24 atoms, 200 k-points, spin-polarised): 4.6 min on 16 vCPUs (AMD EPYC)."]}}